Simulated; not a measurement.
{"formula": "PbTiO3", "space_group": "Pm-3m", "property": "point defect", "of": {"defect": "Ti vacancy"}, "method": {"name": "r²SCAN supercell at one k-point, searched from several starting structures in PBEsol, corrected for its size, and set against HSE06's band edges", "program": "VASP 6.6.1, with our DFT code for the band edges and the permittivity, and pydefect 0.10.1 for the correction", "known_error": "This sort of defect wasn't checked systematically, but donors' levels deeper than 0.1 eV were 0.4 eV from measured ones on average, and anion vacancies' 0.6 eV; formation energies were 0.5 eV off for Schottky and Frenkel pairs, nearly all in halides, and a like calculation of neutral oxygen vacancies was 0.8 eV off."}, "notes": ["Charges from +4 to −4 were calculated, in a supercell of 60 atoms whose images lie 9.6 Å apart. There, at one mean-value k-point, away from Γ, VASP relaxed 35 defect structures with PBEsol, and then, with r²SCAN, the best at each charge that the defect held. A relaxation stops, often at its first step in the second functional, once it is predicted to gain under 4 meV more in the first or 8 meV in the second, and that gain is counted. One that runs out of steps may have up to 50 meV left. The size correction (after Kumagai and Oba) uses a static permittivity taken as over 200. In our DFT code's perturbation theory with r²SCAN a polar vibration is imaginary, at 172i cm⁻¹, so the crystal has no static permittivity of its own, and that vibration is taken as real and very soft.", "The band edges are HSE06's, by our DFT code, 2.7 eV apart. Aligned by the mean electrostatic potential, HSE06's valence-band top lies 0.40 eV below r²SCAN's, and its conduction-band bottom 0.42 eV above r²SCAN's, whose gap is 1.92 eV with the supercell's settings. These values leave out spin–orbit coupling, which narrows the ground state's gap by 0.04 eV. Unless it is said below, a deep level stays put while those edges move, so its depth changes by that edge's shift.", "Only the nearest neighbours are listed, so longer bonds may be left out.", "The remaining notes are on the crystal's structure and ground state.", "A real form can lie above another if it is made at high pressure or temperature. DFT can also misrank two forms, as r²SCAN puts rutile above anatase, and hcp Co above bcc.", "The gap in r²SCAN is typically 20 to 30% too narrow, by our tests."], "caution": "Some of these results are doubtful; see the notes after them.", "structure": {"cell": {"a": 3.935}, "sites": [["Pb", "1a", 0, 0, 0], ["Ti", "1b", 0.5, 0.5, 0.5], ["O", "3c", 0, 0.5, 0.5]], "relaxed_in": "r²SCAN", "starting_structure": "a measured one from the Crystallography Open Database"}, "values": {"stable_charges": null, "transition_levels": null, "formation_energy_with_fermi_level_at_valence_band_top_eV": null, "formation_energy_with_fermi_level_in_mid_gap_eV": null}, "ground_state": {"method": "r²SCAN", "program": "our DFT code", "energy_above_hull_meV_per_atom": 30, "magnetic_order": "none"}, "notes_on_the_results": {"notes": ["By its imaginary polar vibration the perfect crystal would distort at 0 K, and these numbers are for the undistorted form.", "In our DFT code's perturbation theory with r²SCAN a polar vibration at Γ is imaginary, at 172i cm⁻¹, so the crystal would distort, unless zero-point motion or heat holds it. The numbers below are for its undistorted form, and may include some of that distortion's gain. Any correction for the cell's size uses a stand-in for its permittivity. So they are printed only as calculated, and, whatever is said below, none counts as a value.", "The defect's levels aren't settled, since the perfect crystal itself gains by the distortion that the defect sets off.", "What follows is what came out all the same, and none of it is settled. Started from the distortion around one of the defect's states, the perfect supercell falls by 0.38 eV in PBEsol, and each state's energy may hold a gain of that kind. As the Fermi level rises through the gap, the defect's charge goes from +4 to −4. (+4/−4) lies 0.41 eV above the valence-band top and 2.32 eV below the conduction-band bottom. It takes more than one electron at once (negative U), and there the charge +3 lies 0.59 eV higher, +2 lies 0.07 eV higher, +1 lies 0.18 eV higher, 0 lies 0.20 eV higher, −1 lies 0.35 eV higher, −2 lies 0.46 eV higher and −3 lies 0.39 eV higher by a hydrogen-like estimate.", "At a charge of −4, its 6 nearest O (at first 1.97 Å away) move about 0.15 Å outwards. At a charge of +4, one O atom nearby moves 1.7 Å, into the empty site, and then has 2 O at 1.37 to 1.46 Å, while one other O atom moves 1.1 Å.", "At a charge of +2 it can rearrange, but the best such structure that was found misses being stable by 0.07 eV where it comes nearest: one O atom nearby moves 1.6 Å towards the site, and then has 2 O at 1.37 to 1.44 Å, while one other O atom moves 1.1 Å.", "Formation energy, not settled: 0.87 eV with the Fermi level in mid-gap (3.05 eV at the valence-band top and −4.60 eV at the conduction-band bottom), under the conditions of growth that favour the defect most, with a chemical potential, counted from the element at 0 K, of −7.89 eV for Ti, in equilibrium with O₂ gas at 1000 K and 1 bar, solid PbO from the Materials Project and solid PbTi₃O₇ from the Materials Project. Under the conditions that favour it least, it costs 2.79 eV more. Where the energy is below zero, the defect would form until it had moved the Fermi level. These energies put the crystal 3 meV per atom above its competing phases of other formulas, which is within the functional's error, so it is taken as level with them, which narrows the chemical potentials' range or fixes them.", "At a charge of +4 at least one starting structure didn't settle, or rearranged the whole cell, and is left out. At a charge of −2 or above, the vacancy's holes can bond the anions around it in many ways. So further starting structures brought those anions together, or moved one towards the empty site. The most promising new structures, if any, were also relaxed in r²SCAN, and count where it finds them clearly lower. A still lower one isn't ruled out.", "The remaining notes are on the crystal's structure and ground state.", "The crystal lies 30 meV per atom above another structure of this formula, a measured one (COD 2107521) in space group P4mm."]}, "run_times": {"this_property": ["Our DFT code, r²SCAN single point (5 atoms, 128 k-points): 3 s on 4 vCPUs (Intel Xeon 6975P-C).", "Our DFT code, HSE06 single point (5 atoms, 128 k-points): 5 s on 16 vCPUs (Intel Xeon).", "Our DFT code, r²SCAN single point with band energies (5 atoms, 500 k-points, bands at 4 k-points): 2 s on 4 vCPUs (Intel Xeon 6975P-C).", "Our DFT code, r²SCAN DFPT Γ-point phonons, permittivity and Born charges with their ground state (5 atoms, 256 k-points, further k-points of its own for the field's response): 10 s on 4 vCPUs (AMD EPYC).", "pydefect, finite-size charge corrections, 45 runs: 1 to 4 s each on 4 vCPUs, summing to 77 s.", "Its runs, timed or not, include those on the perfect crystal, and any on an element, but not those behind its hull of competing phases."]}}